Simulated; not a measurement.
{"formula": "IrInGa2", "space_group": "Cmcm", "property": "electric field gradients and quadrupole couplings", "method": {"name": "r²SCAN", "program": "dft", "known_error": "These runs use's own PAW data, which differ from the ground state's."}, "notes": ["The gradients are for atoms at rest. Vzz is the tensor's principal value of largest size. A coupling is the size of eQVzz/h, for the isotope's tabulated quadrupole moment Q (Stone, IAEA, INDC(NDS)-0833, 2021).", "Spin–orbit coupling is left out, which can move the gradients at and beside Ir and In. In our tests it moved some heavy elements' by next to nothing, and Bi's in Bi₂Se₃ by over half."], "caution": "Some of these results are doubtful; see the notes after them.", "values": {"sites": {"Ir": {"Vzz_1e21_V_per_m2": -17.4, "asymmetry": 0.73, "Vzz_axis": "along c", "isotope": "191Ir", "quadrupole_coupling_size_MHz": 344, "highest_NQR_line_MHz": 187}, "In": {"Vzz_1e21_V_per_m2": -23.7, "asymmetry": 0.88, "isotope": "115In", "quadrupole_coupling_size_MHz": 442, "highest_NQR_line_MHz": 68.9}, "Ga": {"Vzz_1e21_V_per_m2": 5.54, "asymmetry": 0.88, "isotope": "69Ga", "quadrupole_coupling_size_MHz": 22.9, "highest_NQR_line_MHz": 12.9}}}, "structure": {"cell": {"a": 3.751, "b": 9.351, "c": 8.013}, "sites": [["Ir", "4c", 0, 0.2245, 0.25], ["In", "4c", 0, 0.9412, 0.25], ["Ga", "8f", 0, 0.3527, 0.5429]], "relaxed_in": "r²SCAN", "starting_structure": "a calculated one from the Alexandria database"}, "ground_state": {"method": "r²SCAN", "program": "dft", "energy_above_hull_meV_per_atom": 29, "magnetic_order": "none"}, "notes_on_the_results": {"notes": ["By Löwdin's projections in the DFT code, Ir's d orbitals hold 8.16 electrons, and dxy + dx²−y² − (dxz + dyz)/2 − dz² is +0.04, with z along the axis of Vzz. These counts move charge from anions to cations, so they compare only between sites with like neighbours, and to about 0.03 electron. A positive imbalance makes Vzz more positive, but uneven p orbitals, which aren't counted, often outweigh it.", "The gradient at Ir is less sure than the known error says.", "At In and Ga, a coarser mesh of k-points may change the gradient by up to a quarter, or by 0.04 × 10²¹ V/m² where it is small.", "Where the asymmetry is near 1, Vzz's sign and axis say little."]}, "run_times": {"this_property": ["r²SCAN single point with electric field gradients (8 atoms, 2,916 k-points): 2.1 min on 4 vCPUs (Intel Xeon).", "r²SCAN single point with electric field gradients on a coarser k-mesh as a check (8 atoms, 1,512 k-points): 25 s on 4 vCPUs (Intel Xeon).", "r²SCAN single point (8 atoms, 640 k-points): 32 s on 4 vCPUs (AMD EPYC).", "Together these used 12 vCPU-minutes."]}}